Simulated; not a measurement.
{"formula": "Zr3Ti2Si3", "space_group": "P6_3/mcm", "property": "relaxed structure and formation energy", "method": {"name": "r²SCAN", "program": "dft", "known_error": "On alloys and other crystals with few anions or none in our tests, it missed measured formation enthalpies by 0.05 eV per atom and volumes by 1.5% on average. Its competing phases and elements may have used any of our builds. Put on one zero, their energies agreed within 0.13 meV per atom in nine of ten, but about one magnetic run in fifty ended in another state."}, "notes": ["A learned potential took the relaxation's first steps, and DFT finished it. No distortion of lower symmetry was looked for, except any that an order of spins or orbitals brings, so the crystal may be unstable against one.", "The hull is built from a list of measured and predicted phases of these elements, in the same method. Most of those were relaxed by a learned potential and then loosely by DFT, which in a few left the potential's cell as it was.", "In our tests the cohesive energies of 22 transition metals missed by 0.4 eV per atom on average, and a compound carries its elements' errors in proportion.", "The states at the Fermi level are averaged over about 0.1 eV.", "The formation energy is relative to ω-Zr (lower in r²SCAN than its usual form), ω-Ti (lower in r²SCAN than its usual form) and diamond Si.", "Our list of phases has no other structure of this formula, so none was compared.", "The relaxed crystal is itself among the listed phases, one from the Materials Project."], "caution": "Some of these results are doubtful; see the notes after them.", "values": {"formation_energy_eV_per_atom": -0.894, "energy_above_hull_meV_per_atom": 0, "cohesive_energy_eV_per_atom": 5.95, "band_gap_eV": 0.0, "states_at_fermi_level_per_eV_per_atom": 0.4, "unenhanced_sommerfeld_coefficient_mJ_per_K2_per_mol_of_atoms": 0.95, "density_g_per_cm3": 5.37, "volume_Å3_per_atom": 17.52, "magnetic_order": "antiferromagnetic", "kind_of_order_is_decided_in_this_method": true, "net_moment_μB_per_formula_unit": 0.0, "dimensions_of_bonding": 3, "is_polar": false, "nearest_neighbours_Å": {"Ti–Ti": 2.67, "Zr–Si": 2.71}, "neighbours": {"Zr": "5 Si (2 at 2.71, 1 at 2.73 and 2 at 2.90 Å), 4 Ti at 3.25 Å and 6 Zr (4 at 3.31 and 2 at 3.41 Å)", "Ti": "2 Ti at 2.67 Å, 6 Si at 2.73 Å and 6 Zr at 3.25 Å", "Si": "5 Zr (2 at 2.71, 1 at 2.73 and 2 at 2.90 Å) and 4 Ti at 2.73 Å"}, "shortest_distances_of_other_pairs_Å": {"Si–Si": 3.11}, "lowest_mixture_of_other_formulas": [{"formula": "ZrTiSi", "space_group": "P-62m", "share_of_atoms": 0.525, "formation_energy_eV_per_atom": -0.842, "structure_is_from": "OQMD"}, {"formula": "Zr3Si2", "space_group": "P4/mbm", "share_of_atoms": 0.25, "formation_energy_eV_per_atom": -0.928, "structure_is_from": "the Materials Project"}, {"formula": "Zr2Ti3Si4", "space_group": "P2_1/c", "share_of_atoms": 0.225, "formation_energy_eV_per_atom": -0.961, "structure_is_from": "Alexandria"}], "energy_above_that_mixture_meV_per_atom": -4}, "structure": {"cell": {"a": 7.792, "c": 5.332}, "sites": [["Zr", "6g", 0.2525, 0, 0.25], ["Ti", "4d", "1/3", "2/3", 0], ["Si", "6g", 0.6025, 0, 0.25]], "relaxed_in": "r²SCAN", "before_relaxation": {"source": "a calculated one from the Materials Project", "space_group": "P6_3/mcm", "cell": {"a": 7.794, "c": 5.328}, "sites": [["Zr", "6g", 0.2524, 0, 0.25], ["Ti", "4d", "1/3", "2/3", 0], ["Si", "6g", 0.6022, 0, 0.25]]}}, "notes_on_the_results": {"notes": ["Only some starts reach its moments, and DFT often gives such a metal moments that the real one lacks, so this one's may not be real."]}, "run_times": {"relaxation_and_ground_state": ["The learned potential PET-MAD, first guess at the structure, which DFT may not use (16 atoms): 12 s on 4 vCPUs (AMD EPYC).", "r²SCAN single point, 16 runs: from 7 s (16 atoms, 175 k-points, light settings) to 8.4 min (32 atoms, 100 k-points, spin-polarised, light settings) on 4 vCPUs, summing to 22 min.", "r²SCAN single point, 7 runs (spin-polarised): from 9 s (16 atoms, 175 k-points, light settings) to 48 s (32 atoms, 144 k-points, light settings) on 16 vCPUs, summing to 2.4 min.", "r²SCAN single point, 2 runs (32 atoms, spin-polarised, light settings): 4 s (126 k-points) and 4 s (100 k-points) on one H100 GPU.", "r²SCAN relaxation, 4 runs (spin-polarised): from 11 s (16 atoms, 175 k-points, 5 steps) to 2.6 min (32 atoms, 245 k-points, 4 steps) on 16 vCPUs, summing to 4.0 min.", "r²SCAN relaxation (32 atoms, 100 k-points, spin-polarised, 4 steps): 5.2 min on 4 vCPUs (Intel Xeon 6975P-C).", "r²SCAN single point, with its SCF unconverged (32 atoms, 126 k-points, spin-polarised, light settings): 9.2 min on 4 vCPUs (Intel Xeon 6975P-C).", "r²SCAN single point (32 atoms, 126 k-points, spin-polarised, light settings): 3.4 min on 16 vCPUs (AMD EPYC).", "r²SCAN single point with band energies (32 atoms, 245 k-points, bands at 68 k-points, spin-polarised): 98 s on 16 vCPUs (AMD EPYC).", "Together these used 5.5 vCPU-hours and 8 s of an H100."]}}